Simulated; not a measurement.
{"material": "amorphous TiO₂", "defect": "As in place of Ti", "method": "These results are calculated by density functional theory, in the hybrid HSE06 unless a key names another functional. The film is modelled by 6 periodic cells, with no surface, which were chosen from 8 for a low energy and a wide gap. First the learned potential PET-MAD-S 1.6 quenched them from the melt at about 50 K/ps, with springs to keep hot anions from pairing. r²SCAN then aged each by keeping whichever of over 100 local disturbances lowered it, and r²SCAN+rVV10 relaxed it to zero stress. Plain r²SCAN then relaxed its atoms once more. Each site is a random Ti atom of a cell. The film only relaxes about the defect, and isn't melted or annealed with it, so an impurity that was there during growth may be bonded otherwise. Our plane-wave PAW DFT code relaxed each charge at fixed volume and spin, first in r²SCAN (500 eV) from distorted starts and from the neighbouring charges' structures, and then in HSE06 (450 eV) from the best of those, at Γ. Spin–orbit coupling and zero-point motion are left out. Charged cells have Kumagai and Oba's correction, and vertical levels that of Gake et al., both in our own code, with the film's dielectric constants from perturbation theory in r²SCAN, at Γ in one to three of its cells.", "known_error": "In our tests, mostly on vacancies, H and main-group guests in oxides and nitrides, a site's thermodynamic level in HSE06 moved by 0.05 eV in VASP at the same structures (root mean square), by 0.2 in a cell four times as large, and by 0.2 with 60% more starts, which moved a mean of six sites by 0.1. Most hardly moved, and a few by 1 eV or more. Those starts moved HSE06's vertical levels by 0.4 eV, and formation energies in both HSE06 and r²SCAN by 0.2, apart from two sites in Si₃N₄. Where we compared them, HSE06's gaps of such cells lay from about 1.5 eV under measured ones (SiO₂ and AlN) to about 1 over (Nb₂O₅), so whether a level near an edge is in a real film's gap isn't settled.", "check_against_measurements": "In HSE06, eleven vertical levels in amorphous oxides were 0.9 eV from measured absorption, photoemission and detrapping energies (root mean square), which misses our bar of 0.6, though an absorption also has the attraction that these leave out. The error in a change was 1.2 eV, against 2.1 for predicting none. HSE06's thermodynamic levels in two silicate glasses failed against redox potentials in melts: under 80% of pairs were in order, and changes were worse than predicting none. A melt compensates each charge and these cells don't, and the errors follow the defect's charge, by about 1 eV for each unit.", "definitions": "A level is the Fermi level at which two relaxed charges are equal in energy, whatever barrier lies between them. A vertical level keeps the atoms of its first charge, and has no attraction between electron and hole. Each method's edges are its own highest filled and lowest empty levels of the same cell with nothing added. They can be tail states, and they and the film's own traps can lie on the miscoordinated atoms that a fast quench leaves. U is the level at which a charge gains an electron less that at which it loses one. It is given only at sites where every carrier is on or beside the defect, and the spin on the As changes in both steps with no bond between anions made or broken, so its mean needn't be the difference of the mean levels. A carrier counts as spread if under about half of it lies in a sphere of 15 atoms' volume. So small a cell can't hold a shallow, hydrogen-like state. A state with no unpaired electron is spin-restricted. Each method has its own state of each charge, which is the lowest that it found, except that one with a spread carrier has to be 0.7 eV lower to count, and one with a carrier trapped elsewhere 0.5 eV. Charges that weren't tried can be lower, as the film itself can trap further carriers. A bond is any contact within 0.45 Å of the covalent radii's sum that no third atom bridges at over 80°. Formation energies have the Fermi level at the method's own valence edge, and exchange atoms with black As and ω-Ti. They leave out what the glass itself gained, where undoing the defect shows a gain. If the As held all the change, its formal valence would be the charge plus 4. An atom's spin or share is that in its Voronoi cell.", "charges_tried": ["+1", "0", "−1"], "site": "6 of 6", "place_angstrom": [7.84, 5.87, 4.22], "bonds_of_the_Ti_that_was_there_in_r2scan": "O at 1.76, O at 1.88, O at 1.91, O at 2.04, O at 2.10, O at 2.22 Å", "the_host_cells_atoms_by_number_of_bonds_in_r2scan": {"O": {"2": 15, "3": 45, "4": 12}, "Ti": {"5": 8, "6": 23, "7": 5}}, "structure_before_relaxing_made_from_the_r2scan_host": {"lattice_angstrom": [[10.582, -0.169, -0.152], [-0.168, 10.951, 0.12], [-0.153, 0.122, 10.548]], "positions_angstrom": {"O1": [-0.01, 3.15, 8.22], "O2": [9.37, 5.27, 8.88], "O3": [4.66, -0.02, 1.69], "O4": [3.52, 3.83, 6.7], "O5": [1.16, 2.45, 2.52], "O6": [7.96, 3.39, 7.78], "O7": [9.93, 7.89, 6.51], "O8": [0.43, 7.26, 8.75], "O9": [1.83, 9.92, 9.15], "O10": [1.32, 9.81, 6.56], "O11": [4.61, 10.17, 10.16], "O12": [5.74, 5.97, 4.16], "O13": [5.62, 3.78, 8.56], "O14": [8.03, 3.57, 0.27], "O15": [0.67, 0.61, 4.63], "O16": [9.16, 1.46, 3.09], "O17": [7.42, 1.65, 5.21], "O18": [1.47, 5.74, 0.22], "O19": [4.72, 2.76, 0.78], "O20": [10.18, -0.33, 0.87], "O21": [1.76, 2.77, 5.14], "O22": [5.36, 8.09, 8.54], "O23": [0.26, 4.29, 3.61], "O24": [9.64, 9.71, 8.53], "O25": [5.68, 10.99, 4.35], "O26": [4.63, 3.5, 3.89], "O27": [6.1, 4.71, 1.46], "O28": [6.47, 1.17, 0.17], "O29": [2.71, 4.11, 1.88], "O30": [10.23, 8.82, 3.35], "O31": [8.55, 1.42, 9.38], "O32": [7.33, 10.29, 2.22], "O33": [3.77, 10.02, 7.43], "O34": [6.11, 7.77, 0.71], "O35": [7.59, 6.44, 2.45], "O36": [2.42, 8.8, 2.45], "O37": [0.41, 1.0, 9.59], "O38": [1.6, 11.02, 2.26], "O39": [7.51, 7.66, 5.13], "O40": [1.88, 4.78, 8.23], "O41": [8.64, 7.13, 0.03], "O42": [3.81, 5.35, 9.89], "O43": [2.73, 7.62, 7.74], "O44": [9.64, 6.5, 4.27], "O45": [8.19, 5.31, 6.35], "O46": [0.36, 5.3, 6.32], "O47": [4.0, 1.53, 8.75], "O48": [7.36, 9.68, 10.12], "O49": [9.75, 5.23, 1.09], "O50": [1.84, 1.57, 7.21], "O51": [6.51, 9.68, 6.74], "O52": [2.88, 5.04, 4.55], "O53": [3.11, 10.13, 4.9], "O54": [6.7, 5.86, 9.69], "O55": [5.56, 5.92, 6.8], "O56": [6.58, 1.99, 2.82], "O57": [8.51, 10.13, 4.84], "O58": [3.34, 1.38, 3.77], "O59": [4.65, 8.32, 5.73], "O60": [1.79, 7.45, 5.09], "O61": [7.66, 7.31, 7.89], "O62": [5.93, 3.48, 5.94], "O63": [0.57, 8.12, 0.8], "O64": [5.29, 8.68, 2.81], "O65": [2.96, 7.82, 10.3], "O66": [0.15, 3.09, 0.41], "O67": [2.66, 1.29, 0.13], "O68": [7.97, 4.11, 4.16], "O69": [9.87, 2.75, 5.64], "O70": [4.68, 1.25, 6.09], "O71": [1.31, 6.26, 2.64], "O72": [4.0, 6.35, 1.9], "Ti73": [6.78, 5.05, 8.0], "Ti74": [7.83, 5.43, 0.76], "Ti75": [2.17, 0.76, 5.47], "Ti76": [6.95, 7.91, 9.56], "Ti77": [10.16, 6.58, 10.28], "Ti78": [2.37, 7.3, 1.41], "Ti79": [5.65, 1.98, 4.56], "Ti80": [6.58, 2.72, 1.18], "Ti81": [0.74, 4.36, 1.75], "Ti82": [4.63, 4.91, 5.28], "Ti83": [11.09, 9.3, 1.92], "Ti84": [0.95, 1.36, 0.87], "Ti85": [4.27, 4.63, 0.94], "Ti86": [-0.04, 2.32, 4.13], "Ti87": [3.79, 9.01, 8.99], "Ti88": [0.86, 6.01, 4.39], "Ti89": [5.02, 10.27, 5.98], "Ti90": [7.78, 0.33, 3.63], "Ti91": [4.69, 2.73, 7.41], "Ti92": [8.13, 3.26, 5.85], "Ti93": [9.2, 3.14, 9.23], "Ti94": [3.24, 10.59, 3.04], "Ti95": [9.7, 6.07, 7.18], "Ti96": [6.29, 7.83, 6.63], "Ti97": [2.78, 3.29, 3.62], "Ti98": [9.21, 8.47, 4.88], "Ti99": [4.68, 1.02, -0.04], "Ti100": [2.35, 6.23, 9.11], "Ti101": [1.21, 3.59, 6.98], "Ti102": [0.48, 9.05, 8.02], "Ti103": [9.09, -0.21, 9.76], "Ti104": [2.06, 0.79, 8.9], "Ti105": [2.75, 8.54, 6.1], "Ti106": [5.65, 6.99, 2.47], "Ti107": [5.99, 9.63, 1.24], "As108": [7.84, 5.87, 4.22]}}, "gap_in_hse06_ev": 4.19, "gap_in_r2scan_ev": 2.93, "levels": [{"charges": "+1/0", "above_valence_edge_in_hse06_ev": 3.68, "below_conduction_edge_in_hse06_ev": 0.51, "above_valence_edge_in_r2scan_ev": 2.66}, {"charges": "0/−1", "above_valence_edge_in_hse06_ev": 2.57, "below_conduction_edge_in_hse06_ev": 1.61, "above_valence_edge_in_r2scan_ev": 1.9}, {"charges": "+1/−1", "above_valence_edge_in_hse06_ev": 3.13, "below_conduction_edge_in_hse06_ev": 1.06, "above_valence_edge_in_r2scan_ev": 2.28}], "vertical_levels": [{"from_charge": "0", "to_charge": "+1", "above_valence_edge_in_hse06_ev": 1.89, "below_conduction_edge_in_hse06_ev": 2.3}, {"from_charge": "0", "to_charge": "−1", "above_valence_edge_in_hse06_ev": 3.88, "below_conduction_edge_in_hse06_ev": 0.31}, {"from_charge": "−1", "to_charge": "0", "above_valence_edge_in_hse06_ev": 0.98, "below_conduction_edge_in_hse06_ev": 3.21}], "u_by_charge_in_hse06_ev": {"0": -1.11}, "states_in_hse06": [{"charge": "+1", "unpaired_electrons": 0, "lowest_of_the_charges_tried_at_fermi_levels": "below 3.13 eV", "formation_energy_in_r2scan_ev": 4.49, "correction_included_in_hse06_ev": 0.03, "bonds_of_the_added_As": "O at 1.66, O at 1.69, O at 1.71, O at 1.74 Å", "unpaired_electrons_tried_in_either_method": [0], "starts": {"HSE06": 2, "r²SCAN": 9}, "largest_force_ev_per_angstrom": 0.035, "relaxed_positions_of_atoms_that_moved_over_0.15_angstrom": {"O2": [9.5, 5.21, 8.96], "O12": [5.41, 6.03, 4.12], "O39": [7.56, 7.45, 4.98], "O45": [8.34, 5.34, 6.54], "O61": [7.66, 7.49, 7.92], "O68": [7.85, 4.41, 4.25], "Ti88": [1.14, 5.9, 4.41], "Ti93": [9.36, 3.14, 9.21], "Ti95": [9.86, 6.01, 7.22], "Ti96": [6.2, 7.8, 6.83], "As108": [8.1, 6.04, 4.1]}}, {"charge": "0", "unpaired_electrons": 1, "carriers": "on or beside the defect", "formation_energy_in_r2scan_ev": 7.15, "bonds_of_the_added_As": "O at 1.72, O at 1.74, O at 1.79, O at 2.12 Å", "atoms_with_most_spin": [{"atom": "As108", "spin": 0.35}, {"atom": "O68", "spin": 0.16, "from_the_added_atom_angstrom": 1.7, "bonds": "As at 1.72, Ti at 1.95 Å"}, {"atom": "O39", "spin": 0.14, "from_the_added_atom_angstrom": 2.1, "bonds": "Ti at 1.89, Ti at 1.94, As at 2.12 Å"}], "unpaired_electrons_tried_in_either_method": [1], "starts": {"HSE06": 1, "r²SCAN": 13}, "largest_force_ev_per_angstrom": 0.019, "relaxed_positions_of_atoms_that_moved_over_0.15_angstrom": {"O12": [5.38, 6.03, 4.12], "O68": [8.11, 4.14, 4.13], "Ti88": [1.09, 5.93, 4.4], "As108": [8.01, 5.86, 4.2]}}, {"charge": "−1", "unpaired_electrons": 0, "carriers": "on or beside the defect", "lowest_of_the_charges_tried_at_fermi_levels": "above 3.13 eV", "formation_energy_in_r2scan_ev": 9.05, "correction_included_in_hse06_ev": 0.03, "bonds_of_the_added_As": "O at 1.72, O at 1.78, O at 1.83 Å", "other_minima": [{"uncorrected_energy_over_this_in_hse06_ev": 0.08, "unpaired_electrons": 0}, {"uncorrected_energy_over_this_in_hse06_ev": 0.88, "unpaired_electrons": 2, "carriers": "some trapped elsewhere in the film"}], "unpaired_electrons_tried_in_either_method": [0, 2], "starts": {"HSE06": 3, "r²SCAN": 19}, "largest_force_ev_per_angstrom": 0.02, "relaxed_positions_of_atoms_that_moved_over_0.15_angstrom": {"O1": [-0.01, 3.13, 8.05], "O2": [9.57, 5.19, 8.97], "O12": [5.24, 6.1, 4.14], "O24": [9.64, 9.83, 8.37], "O30": [10.11, 8.69, 3.25], "O44": [9.65, 6.33, 4.21], "O45": [8.31, 5.34, 6.71], "O61": [7.67, 7.56, 7.91], "O68": [7.5, 4.53, 4.53], "O69": [9.66, 2.94, 5.38], "Ti73": [6.66, 4.93, 8.02], "Ti88": [1.1, 5.96, 4.4], "Ti92": [8.03, 3.39, 5.92], "Ti95": [9.83, 6.01, 7.21], "Ti98": [9.07, 8.26, 4.82], "Ti101": [1.35, 3.67, 6.98], "As108": [8.59, 5.18, 3.36]}}]}